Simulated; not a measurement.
{"formula": "MgZn7Se8", "space_group": "F-43m", "property": "Bader charges", "method": {"name": "r²SCAN, with Bader's analysis of the density", "program": "our DFT code", "known_error": "In our tests on over 100 crystals, our DFT code's and VASP's mean charges of an element differed by 0.01 e in the median, and by about 0.3 e at most, in perchlorates, where our DFT code's match a calculation with all the electrons."}, "notes": ["Sites are numbered by element in the order of the structure's list, and are given only where an element's atoms differ by 0.05 e or more.", "A Bader charge is not an oxidation state: in a salt it's usually smaller, and in an alloy it also counts how the atoms share the space.", "Our own script averages the atoms' charges, and gives any maximum of the density on a bond between two like atoms of a non-metal or metalloid to those atoms.", "The remaining notes are on the crystal's structure and ground state.", "The gap in r²SCAN is typically 20 to 30% too narrow, by our tests."], "values": {"mean_charges_e": {"Mg": 1.64, "Zn": 0.84, "Se": -0.94}, "charges_of_unlike_sites_e": {"Se1": -1.04, "Se2": -0.84}, "mean_basin_volumes_Å3": {"Mg": 6.5, "Zn": 14.8, "Se": 32.6}}, "structure": {"cell": {"a": 11.402}, "sites": [["Mg", "4a", 0, 0, 0], ["Zn", "4b", 0.5, 0.5, 0.5], ["Zn", "24g", 0, 0.25, 0.25], ["Se", "16e", 0.128, 0.128, 0.128], ["Se", "16e", 0.6251, 0.6251, 0.6251]], "relaxed_in": "r²SCAN", "starting_structure": "an ordered model of a disordered alloy, made by putting other elements into a structure from the Materials Project or the Crystallography Open Database and relaxing it with the learned potential PET-OMat"}, "ground_state": {"method": "r²SCAN", "program": "our DFT code", "energy_above_hull_meV_per_atom": 9, "magnetic_order": "none"}, "run_times": {"this_property": ["Our DFT code, r²SCAN single point with Bader charges (16 atoms, 5×5×5 k-mesh): 29 s on 4 vCPUs (Intel Xeon)."]}}